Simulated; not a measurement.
{"formula": "La2Rh4Sn3As", "space_group": "P-4m2", "property": "plasma frequency and Fermi velocity", "method": {"name": "r²SCAN", "program": "The DFT code and BoltzTraP2 26.3.1", "known_error": "In our tests on 28 metals, its plasma frequencies missed the measured ones by 13% in the median and were mostly too high, most of all in the magnets Fe and FeSn, at 1.7 and 2.6 times the measured."}, "notes": ["BoltzTraP2 interpolated the bands from 105 irreducible k-points. The sums over the Fermi surface are at 300 K, without spin–orbit coupling. The plasma frequency is Drude's, unscreened. All electrons are taken to have one mean free path λ, which isn't calculated. Correlations that make electrons heavier are left out."], "structure": {"cell": {"a": 4.516, "c": 10.373}, "sites": [["La", "2g", 0, 0.5, 0.2587], ["Rh", "1a", 0, 0, 0], ["Rh", "1b", 0.5, 0.5, 0], ["Rh", "2g", 0, 0.5, 0.6165], ["Sn", "1c", 0.5, 0.5, 0.5], ["Sn", "2g", 0, 0.5, 0.8688], ["As", "1d", 0, 0, 0.5]], "relaxed_in": "r²SCAN", "starting_structure": "a calculated one from the Alexandria database"}, "values": {"plasma_frequency_eV": 3.54, "rms_fermi_velocity_1e5_m_per_s": 4.52, "resistivity_times_mean_free_path_1e-16_ohm_m2": 18.5, "lowest_plasma_frequency_eV": 2.35, "highest_plasma_frequency_eV": 4.0, "resistivity_times_mean_free_path_along_best_axis_1e-16_ohm_m2": 14.3, "resistivity_times_mean_free_path_along_worst_axis_1e-16_ohm_m2": 45.4}, "ground_state": {"method": "r²SCAN", "program": "dft", "energy_above_hull_meV_per_atom": 82, "magnetic_order": "none"}, "notes_on_the_results": {"notes": ["The plasma frequency is 4.00 eV in the ab plane and 2.35 along c, with a root mean square of 3.54. On their own k-mesh, these sums have 0.50 states per eV and atom at the Fermi level.", "The resistivity times λ is 14.3 × 10⁻¹⁶ Ω m² in the ab plane and 45.4 along c, with a harmonic mean of 18.5."]}, "run_times": {"this_property": ["r²SCAN single point with band energies (10 atoms, 216 k-points, bands at 50 k-points): 26 s on 4 vCPUs (AMD EPYC).", "r²SCAN single point with band energies, 2 runs (10 atoms, 216 k-points): 14 s (bands at 105 k-points) and 36 s (bands at 320 k-points) on 16 vCPUs (AMD EPYC).", "BoltzTraP2, band interpolation and Boltzmann transport, 2 runs (10 atoms, 8 bands): 3 s (50 irreducible k-points) and 3 s (105 irreducible k-points) on 4 vCPUs (AMD EPYC).", "Together these used 15 vCPU-minutes."]}}